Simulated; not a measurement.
{"material": "amorphous Ga₀.₇Sc₀.₃O₁.₂₉N₀.₁₄ on Si", "family": "amorphous insulators on silicon, germanium and other cubic channels", "design": {"channel": "Si", "host": "Ga", "guest": "Sc", "share": 0.3, "nitrogen": 0.1}, "what": "one periodic stack of amorphous Ga₀.₇Sc₀.₃O₁.₂₉N₀.₁₄ and Si(001), with two interfaces", "formula": "Ga37Sc16N9O82Si88", "method": "A stack is periodic, with two abrupt interfaces on Si(001), and has no native oxide, interlayer, hydrogen or fixed charge. The insulator has just enough extra anions to take the electrons of the faces' cut bonds. The insulator was melted and quenched between the faces by the learned potential PET-MAD, with every mass set to 25 u, under restraints that keep the channel whole, its back bonds free of anions, the anions apart and the film unpolarised. Then r²SCAN relaxed it for up to about eight steps at one k-point, with the channel's inner planes held, and lined up the two sides by the potentials at their atoms. The insulator's edges are medians over 6 cells of the glass alone, which PET-MAD quenched and r²SCAN relaxed. They are from PBE0 with 1/ε∞ of exact exchange, in one snapshot of PET-MAD's zero-point and 300 K vibrations. The channel's edges are HSE06's at r²SCAN's lattice, with the valence edge raised as spin–orbit coupling raises r²SCAN's. The code is our DFT code, but for the channel's lattice and spin–orbit shift and the glass's ε∞, which are VASP's.", "check_against_measurements": {"summary": "This method failed its check, against internal photoemission from one group on 12 channels and photoemission from seven groups on silicon. Between channels, a change in the insulator's conduction edge over the channel's valence edge was 0.68 eV off (root mean square), where 0.5 was allowed and predicting no change gives 0.70. A change of insulator was 0.69 eV off for electrons, against 0.64, and 0.87 for holes, against 0.92. Without silica, both were about twice as far off as predicting no change. Against internal photoemission, the conduction edges of insulators other than silica lay 0.5 eV too low on silicon, on average, and 0.5 eV too high on germanium. Barriers for holes were 0.7 eV too high on average, and Al₂O₃'s and HfO₂'s on silicon 0.9 to 2.3 eV too high. Nine of the alloy channels weren't compared, SiGe among them. The channel's gap, which the barrier for electrons subtracts, is unchecked, as are the density, the permittivity and the bonds.", "properties": {}}, "caveats": ["The potential feels no long-range field, and it sets where the ions near the interface end up, and so the interface's dipole. Melting eight pairs again in r²SCAN moved their mean barriers by up to 0.7 eV, and the standard errors leave that out.", "A stack has a gap if r²SCAN gives it over 0.3 eV at its one k-point. The others are averaged in, and the mean is unsound if they are the majority.", "By our own rule, a cell is partly crystallised if its cations' strongest Bragg peak is over half a perfect crystal's. Glassy ones have 0.15 to 0.4 of it, and some lie between.", "The hybrid's gaps of these glasses can miss those of real films by about 2 eV either way. Silica's is 9.9 eV against a measured 8.9 (Afanas'ev and Stesmans, 2000)."], "this_stack": {"electron_barrier_ev": null, "hole_barrier_ev": null, "r2scan_gap_at_one_k_point_ev": 0.171}, "mean_of_all_stacks": {"electron_barrier_ev": null, "hole_barrier_ev": null, "percent_with_a_gap": 10.0}, "partly_crystallised": false, "strongest_bragg_peak_of_the_cations": 0.187, "mean_atom_of_the_channel_faces": {"bonds_to_insulator_anions": 2.0, "bonds_to_insulator_cations": 0.0, "bonds_along_the_face": 0.0, "share_with_under_four_bonds": 0.0}, "largest_force_left_ev_angstrom": 0.113, "quench_ps": 13.8, "structure_from_learned_potential": {"lattice_angstrom": [[10.88, 0.0, 0.0], [0.0, 10.88, 0.0], [0.0, 0.0, 31.384]], "sites_fractional": [["Si", 0.9842, 0.9727, 0.4401], ["Si", 0.2775, 0.2606, 0.4326], ["Si", 0.022, 0.5053, 0.4282], ["Si", 0.2275, 0.6983, 0.4393], ["Si", 0.51, 0.0079, 0.434], ["Si", 0.7183, 0.2165, 0.4309], ["Si", 0.4815, 0.4703, 0.4323], ["Si", 0.7765, 0.7595, 0.4427], ["Si", 0.1331, 0.3659, 0.3878], ["Si", 0.3777, 0.1183, 0.388], ["Si", 0.129, 0.8639, 0.3966], ["Si", 0.3733, 0.6154, 0.3906], ["Si", 0.6245, 0.3687, 0.3886], ["Si", 0.8769, 0.1137, 0.3933], ["Si", 0.627, 0.8615, 0.3956], ["Si", 0.8766, 0.6254, 0.3916], ["Si", 0.9973, 0.2439, 0.3481], ["Si", 0.2451, 0.9931, 0.3487], ["Si", 0.001, 0.7517, 0.3484], ["Si", 0.2505, 0.4972, 0.3453], ["Si", 0.4989, 0.247, 0.3451], ["Si", 0.7466, 0.9933, 0.349], ["Si", 0.4992, 0.7465, 0.3491], ["Si", 0.7507, 0.5005, 0.3479], ["Si", 0.125, 0.125, 0.3033], ["Si", 0.375, 0.375, 0.3033], ["Si", 0.125, 0.625, 0.3033], ["Si", 0.375, 0.875, 0.3033], ["Si", 0.625, 0.125, 0.3033], ["Si", 0.875, 0.375, 0.3033], ["Si", 0.625, 0.625, 0.3033], ["Si", 0.875, 0.875, 0.3033], ["Si", 0.0, 0.0, 0.26], ["Si", 0.25, 0.25, 0.26], ["Si", 0.0, 0.5, 0.26], ["Si", 0.25, 0.75, 0.26], ["Si", 0.5, 0.0, 0.26], ["Si", 0.75, 0.25, 0.26], ["Si", 0.5, 0.5, 0.26], ["Si", 0.75, 0.75, 0.26], ["Si", 0.125, 0.375, 0.2167], ["Si", 0.375, 0.125, 0.2167], ["Si", 0.125, 0.875, 0.2167], ["Si", 0.375, 0.625, 0.2167], ["Si", 0.625, 0.375, 0.2167], ["Si", 0.875, 0.125, 0.2167], ["Si", 0.625, 0.875, 0.2167], ["Si", 0.875, 0.625, 0.2167], ["Si", 0.0, 0.25, 0.1733], ["Si", 0.25, 0.0, 0.1733], ["Si", 0.0, 0.75, 0.1733], ["Si", 0.25, 0.5, 0.1733], ["Si", 0.5, 0.25, 0.1733], ["Si", 0.75, 0.0, 0.1733], ["Si", 0.5, 0.75, 0.1733], ["Si", 0.75, 0.5, 0.1733], ["Si", 0.125, 0.125, 0.13], ["Si", 0.375, 0.375, 0.13], ["Si", 0.125, 0.625, 0.13], ["Si", 0.375, 0.875, 0.13], ["Si", 0.625, 0.125, 0.13], ["Si", 0.875, 0.375, 0.13], ["Si", 0.625, 0.625, 0.13], ["Si", 0.875, 0.875, 0.13], ["Si", 0.0032, 0.0077, 0.0855], ["Si", 0.2492, 0.2488, 0.0843], ["Si", 0.0003, 0.5023, 0.0856], ["Si", 0.2418, 0.758, 0.0878], ["Si", 0.5001, 0.0037, 0.0862], ["Si", 0.7515, 0.2521, 0.0843], ["Si", 0.4997, 0.5067, 0.0865], ["Si", 0.7498, 0.747, 0.0869], ["Si", 0.1238, 0.3782, 0.0408], ["Si", 0.381, 0.1279, 0.0396], ["Si", 0.1361, 0.8923, 0.0415], ["Si", 0.374, 0.643, 0.0467], ["Si", 0.633, 0.3918, 0.0422], ["Si", 0.8892, 0.1374, 0.0398], ["Si", 0.6265, 0.8754, 0.0454], ["Si", 0.881, 0.6339, 0.0419], ["Si", 0.9898, 0.2859, 0.988], ["Si", 0.2839, 0.9867, 0.9908], ["Si", 0.9866, 0.789, 0.0016], ["Si", 0.2716, 0.4981, 0.0055], ["Si", 0.4859, 0.2878, 0.002], ["Si", 0.7739, 0.9843, 0.0059], ["Si", 0.4782, 0.779, 0.9998], ["Si", 0.7759, 0.4963, 0.9949], ["O", 0.2486, 0.2247, 0.7138], ["O", 0.0457, 0.1051, 0.8699], ["N", 0.1211, 0.5929, 0.457], ["Ga", 0.4076, 0.35, 0.5661], ["Ga", 0.6379, 0.6265, 0.6949], ["O", 0.2472, 0.5421, 0.9561], ["Sc", 0.2117, 0.1958, 0.6492], ["O", 0.2234, 0.7239, 0.5651], ["O", 0.5339, 0.6998, 0.5465], ["Ga", 0.3724, 0.897, 0.6461], ["O", 0.0294, 0.0357, 0.4835], ["O", 0.7424, 0.2576, 0.4811], ["O", 0.7462, 0.7939, 0.5993], ["O", 0.5364, 0.6765, 0.9699], ["O", 0.3058, 0.2043, 0.7948], ["O", 0.9917, 0.9165, 0.5646], ["O", 0.8354, 0.2001, 0.8208], ["Ga", 0.0519, 0.4997, 0.8447], ["Ga", 0.2626, 0.3414, 0.8328], ["O", 0.0396, 0.4457, 0.5475], ["Ga", 0.4229, 0.1225, 0.8576], ["Sc", 0.9589, 0.0257, 0.8219], ["O", 0.8746, 0.7122, 0.7835], ["O", 0.3764, 0.4592, 0.8068], ["O", 0.3279, 0.3182, 0.6198], ["O", 0.8858, 0.4587, 0.7737], ["Ga", 0.964, 0.4595, 0.6522], ["N", 0.4951, 0.6275, 0.7321], ["Sc", 0.175, 0.5875, 0.5229], ["Ga", 0.1531, 0.1604, 0.913], ["Ga", 0.1805, 0.13, 0.7583], ["Ga", 0.1557, 0.6566, 0.9249], ["O", 0.5573, 0.4432, 0.5683], ["Sc", 0.0681, 0.7649, 0.5959], ["N", 0.0346, 0.2647, 0.9371], ["Sc", 0.3728, 0.4122, 0.9202], ["Sc", 0.7737, 0.5778, 0.8111], ["O", 0.8845, 0.8634, 0.4536], ["O", 0.2604, 0.77, 0.6632], ["Sc", 0.8271, 0.8332, 0.5388], ["Sc", 0.4851, 0.7912, 0.7653], ["O", 0.2268, 0.9713, 0.7503], ["O", 0.9651, 0.6858, 0.5485], ["Ga", 0.3927, 0.6529, 0.6835], ["Sc", 0.9282, 0.2656, 0.8776], ["Ga", 0.8588, 0.3731, 0.5009], ["O", 0.7543, 0.191, 0.8945], ["Ga", 0.6855, 0.1205, 0.6247], ["O", 0.5549, 0.792, 0.8902], ["O", 0.0626, 0.8739, 0.8131], ["O", 0.0605, 0.7432, 0.9608], ["O", 0.7737, 0.4943, 0.53], ["Ga", 0.6076, 0.6353, 0.9191], ["O", 0.7536, 0.6661, 0.8717], ["O", 0.8756, 0.8844, 0.9872], ["Ga", 0.9046, 0.5415, 0.5669], ["Ga", 0.3974, 0.2319, 0.7423], ["O", 0.6524, 0.4408, 0.7958], ["O", 0.4908, 0.3649, 0.7292], ["O", 0.2559, 0.4723, 0.8765], ["Ga", 0.683, 0.3664, 0.5965], ["Sc", 0.2209, 0.4711, 0.6165], ["O", 0.6162, 0.1119, 0.4412], ["O", 0.637, 0.7257, 0.8], ["O", 0.7402, 0.7581, 0.7005], ["O", 0.5206, 0.1511, 0.713], ["O", 0.8752, 0.3841, 0.9869], ["O", 0.5269, 0.0559, 0.9017], ["O", 0.7375, 0.7179, 0.4905], ["Ga", 0.8603, 0.5639, 0.9047], ["Ga", 0.7659, 0.1448, 0.5277], ["O", 0.7531, 0.9859, 0.5242], ["O", 0.2227, 0.0541, 0.9503], ["O", 0.0158, 0.1243, 0.7685], ["O", 0.9404, 0.4066, 0.4544], ["O", 0.633, 0.984, 0.6537], ["Ga", 0.0045, 0.0388, 0.6211], ["O", 0.1267, 0.615, 0.812], ["O", 0.2568, 0.7333, 0.8868], ["Ga", 0.1349, 0.6506, 0.68], ["N", 0.3914, 0.8837, 0.97], ["O", 0.0268, 0.5828, 0.8972], ["O", 0.832, 0.4481, 0.6097], ["O", 0.2614, 0.0174, 0.6534], ["O", 0.2955, 0.7231, 0.4852], ["O", 0.5516, 0.1679, 0.8246], ["O", 0.3777, 0.3682, 0.446], ["Ga", 0.8659, 0.4256, 0.716], ["O", 0.3398, 0.9733, 0.8654], ["O", 0.0907, 0.3383, 0.8364], ["Sc", 0.1459, 0.9224, 0.697], ["Ga", 0.7821, 0.3219, 0.7855], ["Sc", 0.2328, 0.8497, 0.837], ["Ga", 0.0375, 0.2867, 0.5722], ["Ga", 0.0995, 0.0239, 0.5365], ["O", 0.7037, 0.4736, 0.6995], ["O", 0.6881, 0.0461, 0.9709], ["N", 0.7938, 0.2569, 0.7276], ["O", 0.4858, 0.5345, 0.8944], ["O", 0.0912, 0.7463, 0.7251], ["O", 0.5266, 0.2715, 0.9516], ["N", 0.775, 0.9508, 0.8315], ["O", 0.4493, 0.869, 0.5963], ["Sc", 0.8092, 0.8837, 0.6586], ["Ga", 0.5601, 0.9921, 0.7067], ["O", 0.5483, 0.5232, 0.4734], ["O", 0.2902, 0.4743, 0.5551], ["N", 0.7423, 0.5505, 0.9459], ["O", 0.8413, 0.0606, 0.6304], ["O", 0.3735, 0.3889, 0.9896], ["Sc", 0.766, 0.8498, 0.7609], ["Ga", 0.6846, 0.8156, 0.8509], ["O", 0.447, 0.9783, 0.48], ["O", 0.008, 0.8765, 0.6472], ["O", 0.3106, 0.2378, 0.8839], ["O", 0.9026, 0.2484, 0.5382], ["O", 0.68, 0.2037, 0.5734], ["Ga", 0.5038, 0.4859, 0.7688], ["Ga", 0.6336, 0.2992, 0.7036], ["Ga", 0.9125, 0.1254, 0.7195], ["O", 0.8763, 0.4521, 0.8579], ["O", 0.5336, 0.6554, 0.6461], ["Ga", 0.5798, 0.7564, 0.5999], ["O", 0.4354, 0.2088, 0.5394], ["O", 0.2396, 0.1874, 0.4752], ["O", 0.8501, 0.967, 0.7197], ["O", 0.6022, 0.9348, 0.7588], ["Ga", 0.6151, 0.5688, 0.5228], ["O", 0.2691, 0.5376, 0.6758], ["Ga", 0.4417, 0.9082, 0.9118], ["Ga", 0.0405, 0.7267, 0.7811], ["Sc", 0.3603, 0.6042, 0.8498], ["O", 0.4476, 0.8662, 0.6984], ["Ga", 0.6989, 0.1053, 0.8429], ["O", 0.0805, 0.3438, 0.6293], ["Ga", 0.635, 0.1524, 0.932], ["Sc", 0.3643, 0.8159, 0.5362], ["N", 0.0526, 0.5973, 0.6309], ["O", 0.2616, 0.9731, 0.5326], ["Ga", 0.3523, 0.1013, 0.5082], ["N", 0.1078, 0.1353, 0.5843], ["O", 0.0473, 0.1028, 0.6802], ["O", 0.3587, 0.7517, 0.8079], ["O", 0.642, 0.2753, 0.6457]]}, "structure_after_r2scan": {"lattice_angstrom": [[10.88, 0.0, 0.0], [0.0, 10.88, 0.0], [0.0, 0.0, 31.384]], "sites_fractional": [["Si", 0.9835, 0.9798, 0.4386], ["Si", 0.2736, 0.2605, 0.4327], ["Si", 0.0149, 0.5065, 0.4285], ["Si", 0.2245, 0.6991, 0.4383], ["Si", 0.5044, 0.0093, 0.4334], ["Si", 0.7128, 0.2176, 0.4305], ["Si", 0.4777, 0.4704, 0.4327], ["Si", 0.7743, 0.7673, 0.4412], ["Si", 0.1292, 0.3655, 0.388], ["Si", 0.3731, 0.1197, 0.3869], ["Si", 0.1291, 0.8672, 0.3962], ["Si", 0.3722, 0.6168, 0.3904], ["Si", 0.6222, 0.3717, 0.3885], ["Si", 0.875, 0.1192, 0.3927], ["Si", 0.6234, 0.864, 0.3943], ["Si", 0.8717, 0.6277, 0.3908], ["Si", 0.9962, 0.2451, 0.3476], ["Si", 0.2442, 0.9928, 0.348], ["Si", 0.001, 0.7519, 0.3489], ["Si", 0.249, 0.4964, 0.3462], ["Si", 0.498, 0.2475, 0.3457], ["Si", 0.7466, 0.9947, 0.3492], ["Si", 0.498, 0.7464, 0.3486], ["Si", 0.7497, 0.5006, 0.3475], ["Si", 0.125, 0.125, 0.3033], ["Si", 0.375, 0.375, 0.3033], ["Si", 0.125, 0.625, 0.3033], ["Si", 0.375, 0.875, 0.3033], ["Si", 0.625, 0.125, 0.3033], ["Si", 0.875, 0.375, 0.3033], ["Si", 0.625, 0.625, 0.3033], ["Si", 0.875, 0.875, 0.3033], ["Si", 0.0, 0.0, 0.26], ["Si", 0.25, 0.25, 0.26], ["Si", 0.0, 0.5, 0.26], ["Si", 0.25, 0.75, 0.26], ["Si", 0.5, 0.0, 0.26], ["Si", 0.75, 0.25, 0.26], ["Si", 0.5, 0.5, 0.26], ["Si", 0.75, 0.75, 0.26], ["Si", 0.125, 0.375, 0.2167], ["Si", 0.375, 0.125, 0.2167], ["Si", 0.125, 0.875, 0.2167], ["Si", 0.375, 0.625, 0.2167], ["Si", 0.625, 0.375, 0.2167], ["Si", 0.875, 0.125, 0.2167], ["Si", 0.625, 0.875, 0.2167], ["Si", 0.875, 0.625, 0.2167], ["Si", 0.0, 0.25, 0.1733], ["Si", 0.25, 0.0, 0.1733], ["Si", 0.0, 0.75, 0.1733], ["Si", 0.25, 0.5, 0.1733], ["Si", 0.5, 0.25, 0.1733], ["Si", 0.75, 0.0, 0.1733], ["Si", 0.5, 0.75, 0.1733], ["Si", 0.75, 0.5, 0.1733], ["Si", 0.125, 0.125, 0.13], ["Si", 0.375, 0.375, 0.13], ["Si", 0.125, 0.625, 0.13], ["Si", 0.375, 0.875, 0.13], ["Si", 0.625, 0.125, 0.13], ["Si", 0.875, 0.375, 0.13], ["Si", 0.625, 0.625, 0.13], ["Si", 0.875, 0.875, 0.13], ["Si", 0.0027, 0.008, 0.0859], ["Si", 0.2483, 0.2481, 0.0846], ["Si", 0.998, 0.503, 0.0855], ["Si", 0.2389, 0.7587, 0.0889], ["Si", 0.4995, 0.0027, 0.0865], ["Si", 0.7506, 0.2528, 0.085], ["Si", 0.4993, 0.5052, 0.0871], ["Si", 0.7494, 0.7461, 0.0873], ["Si", 0.1182, 0.3742, 0.0414], ["Si", 0.3781, 0.1248, 0.0397], ["Si", 0.1318, 0.889, 0.0417], ["Si", 0.3676, 0.6384, 0.0492], ["Si", 0.6302, 0.389, 0.042], ["Si", 0.8867, 0.1375, 0.0409], ["Si", 0.6234, 0.8713, 0.0462], ["Si", 0.8761, 0.631, 0.041], ["Si", 0.9832, 0.2823, 0.9891], ["Si", 0.2806, 0.9814, 0.9923], ["Si", 0.979, 0.7896, 0.0021], ["Si", 0.2673, 0.4926, 0.0079], ["Si", 0.4823, 0.2842, 0.0027], ["Si", 0.7695, 0.9849, 0.0089], ["Si", 0.4729, 0.7711, 0.0037], ["Si", 0.7695, 0.4927, 0.9948], ["O", 0.2269, 0.2369, 0.7125], ["O", 0.041, 0.0938, 0.8702], ["N", 0.1154, 0.5967, 0.4549], ["Ga", 0.3926, 0.3426, 0.5683], ["Ga", 0.6406, 0.6143, 0.6969], ["O", 0.2399, 0.5348, 0.9584], ["Sc", 0.1936, 0.1999, 0.6485], ["O", 0.2076, 0.7138, 0.5631], ["O", 0.5215, 0.6908, 0.5479], ["Ga", 0.3349, 0.8917, 0.6397], ["O", 0.0246, 0.0387, 0.4828], ["O", 0.7307, 0.2594, 0.4808], ["O", 0.7288, 0.7978, 0.5991], ["O", 0.5212, 0.6606, 0.9747], ["O", 0.2911, 0.1983, 0.7922], ["O", 0.9803, 0.9191, 0.5651], ["O", 0.8292, 0.1929, 0.8217], ["Ga", 0.0562, 0.4878, 0.8504], ["Ga", 0.2552, 0.3245, 0.8329], ["O", 0.0285, 0.4524, 0.5475], ["Ga", 0.4224, 0.1109, 0.863], ["Sc", 0.9533, 0.019, 0.8216], ["O", 0.8741, 0.7078, 0.7805], ["O", 0.3683, 0.4483, 0.8085], ["O", 0.3147, 0.325, 0.6217], ["O", 0.8798, 0.448, 0.7724], ["Ga", 0.9545, 0.4573, 0.6527], ["N", 0.5003, 0.6166, 0.7362], ["Sc", 0.165, 0.5808, 0.5219], ["Ga", 0.1428, 0.1477, 0.9149], ["Ga", 0.1633, 0.1338, 0.7562], ["Ga", 0.1438, 0.6479, 0.9296], ["O", 0.5445, 0.4332, 0.5709], ["Sc", 0.0561, 0.7673, 0.5988], ["N", 0.028, 0.2547, 0.9383], ["Sc", 0.3595, 0.4033, 0.922], ["Sc", 0.7804, 0.5723, 0.811], ["O", 0.8834, 0.8702, 0.4466], ["O", 0.1934, 0.7993, 0.6478], ["Sc", 0.8132, 0.8322, 0.5402], ["Sc", 0.4854, 0.7696, 0.7748], ["O", 0.2148, 0.9814, 0.743], ["O", 0.944, 0.6892, 0.5525], ["Ga", 0.4079, 0.6591, 0.6874], ["Sc", 0.9238, 0.2583, 0.8781], ["Ga", 0.8422, 0.3777, 0.5003], ["O", 0.7513, 0.1847, 0.8958], ["Ga", 0.6577, 0.1108, 0.6245], ["O", 0.5668, 0.7831, 0.8959], ["O", 0.0624, 0.8694, 0.814], ["O", 0.0479, 0.7498, 0.9592], ["O", 0.7585, 0.4981, 0.5298], ["Ga", 0.5885, 0.6239, 0.924], ["O", 0.784, 0.6681, 0.8684], ["O", 0.8686, 0.8861, 0.9882], ["Ga", 0.8885, 0.5414, 0.5672], ["Ga", 0.3781, 0.2248, 0.7396], ["O", 0.6499, 0.4349, 0.798], ["O", 0.4827, 0.3527, 0.7312], ["O", 0.2386, 0.4572, 0.8776], ["Ga", 0.6723, 0.3585, 0.5998], ["Sc", 0.2133, 0.4812, 0.6162], ["O", 0.6104, 0.1131, 0.4391], ["O", 0.6381, 0.7184, 0.8048], ["O", 0.7371, 0.7482, 0.7014], ["O", 0.4967, 0.1334, 0.7129], ["O", 0.8709, 0.3834, 0.9851], ["O", 0.5306, 0.0472, 0.9053], ["O", 0.7381, 0.731, 0.4889], ["Ga", 0.853, 0.555, 0.9053], ["Ga", 0.7576, 0.1468, 0.5286], ["O", 0.7505, 0.9889, 0.5219], ["O", 0.2209, 0.0433, 0.9504], ["O", 0.0006, 0.117, 0.7672], ["O", 0.9345, 0.4112, 0.4561], ["O", 0.6062, 0.9726, 0.6535], ["Ga", 0.977, 0.0402, 0.6183], ["O", 0.1195, 0.609, 0.8162], ["O", 0.2445, 0.7199, 0.8906], ["Ga", 0.1291, 0.6624, 0.6793], ["N", 0.3893, 0.8764, 0.9733], ["O", 0.0215, 0.561, 0.9035], ["O", 0.8199, 0.4442, 0.6101], ["O", 0.2553, 0.0302, 0.653], ["O", 0.2937, 0.7197, 0.4839], ["O", 0.5445, 0.1561, 0.8273], ["O", 0.3726, 0.3687, 0.445], ["Ga", 0.856, 0.4109, 0.7154], ["O", 0.3446, 0.9587, 0.8701], ["O", 0.0833, 0.3261, 0.8362], ["Sc", 0.122, 0.9307, 0.6936], ["Ga", 0.7755, 0.315, 0.7868], ["Sc", 0.2235, 0.8434, 0.8448], ["Ga", 0.0269, 0.2914, 0.5714], ["Ga", 0.0887, 0.0241, 0.5368], ["O", 0.695, 0.4588, 0.6987], ["O", 0.6808, 0.0538, 0.9761], ["N", 0.7797, 0.2478, 0.7287], ["O", 0.4671, 0.5299, 0.8962], ["O", 0.0965, 0.7493, 0.7268], ["O", 0.5194, 0.2696, 0.9516], ["N", 0.769, 0.9452, 0.8306], ["O", 0.4312, 0.8587, 0.5949], ["Sc", 0.7881, 0.8808, 0.6593], ["Ga", 0.519, 0.9711, 0.7041], ["O", 0.5419, 0.5199, 0.4747], ["O", 0.28, 0.4686, 0.5541], ["N", 0.7306, 0.5444, 0.9452], ["O", 0.8156, 0.0611, 0.6315], ["O", 0.3689, 0.3847, 0.9915], ["Sc", 0.7564, 0.8431, 0.7609], ["Ga", 0.6951, 0.8073, 0.8553], ["O", 0.44, 0.9802, 0.4789], ["O", 0.9732, 0.8797, 0.6464], ["O", 0.3055, 0.2266, 0.884], ["O", 0.8884, 0.2569, 0.5387], ["O", 0.667, 0.2005, 0.5738], ["Ga", 0.5, 0.4714, 0.7717], ["Ga", 0.6209, 0.286, 0.7048], ["Ga", 0.896, 0.119, 0.7187], ["O", 0.8738, 0.442, 0.8585], ["O", 0.5387, 0.647, 0.6474], ["Ga", 0.5663, 0.7523, 0.6011], ["O", 0.4206, 0.2001, 0.5427], ["O", 0.2356, 0.1881, 0.4753], ["O", 0.8354, 0.9616, 0.7203], ["O", 0.581, 0.9099, 0.753], ["Ga", 0.5915, 0.5509, 0.5278], ["O", 0.2746, 0.5709, 0.6717], ["Ga", 0.4484, 0.8993, 0.9164], ["Ga", 0.041, 0.7225, 0.7823], ["Sc", 0.3375, 0.5921, 0.8506], ["O", 0.4087, 0.8371, 0.6912], ["Ga", 0.6945, 0.0986, 0.8447], ["O", 0.0718, 0.3491, 0.6277], ["Ga", 0.6335, 0.1524, 0.9345], ["Sc", 0.3506, 0.8077, 0.5362], ["N", 0.0414, 0.5957, 0.6336], ["O", 0.2502, 0.9683, 0.5325], ["Ga", 0.3426, 0.0959, 0.5087], ["N", 0.0889, 0.1368, 0.5838], ["O", 0.0271, 0.1047, 0.6776], ["O", 0.3458, 0.7453, 0.8132], ["O", 0.6192, 0.2656, 0.6467]]}, "definitions": "The barrier for holes is the channel's valence edge less the insulator's, and that for electrons is the insulator's conduction edge less the channel's. By our own rule, the glass's valence edge passes over one filled level for every 20 anions, which in oxides usually puts it 0.2 to 0.7 eV under the highest, and with nitrogen can put it further. Its conduction edge passes over up to as many empty levels that are spread over fewer than ten atoms.", "notes_on_the_results": {"why_null": "Most of this design's stacks have no gap, so charge can cross their interfaces and pin the line-up. The mean barriers are left null, as are those of each stack with no gap."}, "run_times": ["r²SCAN and HSE06 on the channel's crystal in our DFT code (8 atoms): 26 s on 16 vCPUs (Intel Xeon).", "melt, quench and vibrations of the glass with PET-MAD, 6 runs (119 atoms): 2,604 to 2,888 s each on 4 vCPUs (AMD EPYC).", "r²SCAN relaxation of the glass in our DFT code, 6 runs (119 atoms): 227 to 955 s each on 16 vCPUs (AMD EPYC, Intel Xeon).", "levels of the glass in our DFT code, once with HSE06 and twice with dielectric-dependent PBE0, 6 runs (119 atoms): 336 to 1,006 s each on 16 vCPUs (AMD EPYC, Intel Xeon).", "melt and quench of the insulator on the channel with PET-MAD, 10 runs (232 atoms): 1,165 to 1,618 s each on 16 vCPUs (AMD EPYC).", "r²SCAN relaxation of the stack in our DFT code, 10 runs (232 atoms): 124 to 445 s each on 16 vCPUs (AMD EPYC, Intel Xeon)."]}